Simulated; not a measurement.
{"material": "amorphous Si₈₆Ca₁₄ oxynitride with 59% N", "nominal_atomic_percent": {"Ca": 5.75, "N": 34.78, "O": 24.17, "Si": 35.3}, "how_its_cells_were_made": "The learned potential PET-MAD-S 1.6 cooled 6 melts of about 99 atoms (starting temperature 3700 to 4000 K) at 81 to 89 K/ps, with its pressure corrected to DFT's, to 45% of their starting temperature, and then to 300 K in a few ps. VASP, in r²SCAN+rVV10 without spin, then relaxed each glass's atoms and volume at 0 K. Springs kept the hot anions from pairing. So fast a quench leaves more disorder than a real glass has, and the composition may really crystallise or unmix.", "cell": "Number 4 of 6. One cell's values scatter about the glass's.", "atoms_in_the_cell": {"Ca": 5, "N": 34, "O": 24, "Si": 35}, "structure": {"method": "A learned potential's quench, last relaxed in r²SCAN+rVV10 by our DFT code.", "cubic_cell_side_angstrom": 10.611, "positions_angstrom": {"Ca": [[9.59, 8.03, 4.54], [6.48, 0.04, 0.02], [10.23, 1.79, 6.35], [5.65, 5.03, 9.94], [5.15, 4.55, 3.0]], "N": [[6.9, 1.0, 6.33], [2.13, 7.59, 5.79], [5.05, 6.69, 5.52], [1.94, 4.8, 5.13], [10.42, 2.99, 8.42], [8.24, 1.01, 4.23], [6.47, 8.81, 4.17], [8.36, 4.93, 7.61], [2.23, 4.69, 2.05], [8.93, 7.09, 2.42], [1.16, 6.51, 7.81], [10.14, 4.71, 1.42], [4.51, 9.27, 1.82], [6.14, 3.05, 4.5], [8.8, 3.41, 5.34], [8.09, 10.04, 8.79], [2.05, 1.16, 8.88], [4.0, 7.28, 7.92], [4.15, 0.91, 0.32], [5.62, 0.48, 3.69], [3.71, 8.99, 4.42], [5.08, 4.59, 7.63], [10.52, 8.45, 9.66], [4.1, 6.53, 0.62], [7.78, 6.46, 5.66], [0.02, 10.4, 7.55], [7.17, 5.12, 1.18], [10.25, 0.57, 10.14], [1.14, 7.08, 1.13], [5.7, 9.72, 7.42], [4.78, 1.7, 8.26], [1.31, 1.96, 4.73], [10.45, 1.17, 2.47], [6.39, 7.01, 8.07]], "O": [[4.34, 1.17, 5.75], [3.67, 2.93, 4.06], [2.44, 10.36, 6.41], [9.18, 7.51, 7.74], [9.87, 5.66, 9.51], [2.51, 0.51, 2.56], [2.89, 3.11, 6.77], [2.2, 9.5, 0.46], [8.12, 9.5, 5.89], [3.59, 3.33, 9.47], [8.24, 2.87, 2.11], [10.19, 5.8, 5.77], [0.59, 6.37, 3.49], [2.26, 9.03, 8.44], [8.33, 0.36, 1.51], [1.82, 5.05, 10.31], [10.45, 9.33, 1.54], [3.31, 6.41, 3.55], [6.55, 7.75, 1.09], [8.44, 3.58, 10.12], [5.15, 8.78, 9.92], [6.43, 6.37, 3.3], [1.05, 2.61, 0.32], [0.97, 9.88, 4.25]], "Si": [[2.24, 9.4, 5.16], [10.37, 6.34, 2.01], [9.78, 9.97, 8.95], [4.95, 1.89, 4.41], [0.85, 8.6, 0.48], [5.09, 6.15, 7.18], [7.41, 6.61, 1.93], [5.27, 0.74, 6.99], [3.64, 7.35, 4.84], [7.89, 6.59, 7.43], [4.09, 3.3, 7.86], [1.13, 5.95, 6.16], [2.43, 3.09, 5.2], [7.52, 2.37, 5.13], [5.02, 9.54, 3.44], [4.96, 7.97, 0.77], [10.37, 7.0, 8.77], [6.51, 7.14, 4.73], [7.08, 10.41, 4.72], [9.34, 4.2, 8.87], [1.18, 0.86, 3.48], [8.77, 1.48, 2.71], [2.41, 7.66, 7.65], [5.3, 8.35, 8.36], [0.57, 1.91, 9.5], [1.95, 5.46, 3.53], [9.97, 0.19, 1.14], [2.51, 6.04, 0.81], [8.75, 4.93, 5.93], [1.07, 4.12, 0.85], [3.59, 1.64, 9.56], [3.29, 10.44, 1.26], [8.52, 4.11, 1.08], [7.45, 10.13, 7.27], [1.65, 10.45, 7.86]]}}, "density": {"method": "The volume that VASP's r²SCAN+rVV10 gave after the learned potential's quench.", "known_error": "It was 4% from the measured density (root mean square) in 45 oxide glasses and dense films.", "g_per_cm3": 2.84}, "thermal_conductivity": {"method": "Calculated by the harmonic theory of Allen and Feldman, in r²SCAN+rVV10 without spin, by our plane-wave PAW DFT code. That relaxed the cell's atoms again at its volume, to 0.003 eV/Å, and found its force constants by perturbation theory, at 500 eV and Γ. They were interpolated to 4×4×4 wavevectors, with the long-ranged forces of the Born charges. A mode's diffusivity sums its couplings to the others by the heat flux, and we gave that sum's delta function a Gaussian's standard deviation of 1.7 meV, which is four spacings of the lower half of the modes. The modes have Bose–Einstein statistics, and the structure is frozen at every temperature. Anharmonicity, the long free paths of sound waves, any electrons' heat and a film's interfaces are left out.", "known_error": "It usually reads low, and it failed its check on films. For about 55 bulk oxide glasses at room temperature, it gave a median 0.8 of the measured value, and 0.65 to 1.1 for eight in ten. About a quarter of those were measured as diffusivities, which we multiplied by our own heat capacities. For 19 oxide and nitride films the median was 0.8 too, but that range was 0.5 to 1.6, and it predicted the changes between one laboratory's films no better than assuming none. In–Zn and In–Ga–Zn oxides read 0.45 to 0.75, and no oxide of Hf or Zr could be checked. Other temperatures are nearly unchecked, and the cold values can be much lower still, as Si₃N₄'s was at 100 K.", "at_300_k_w_per_m_k": 1.11, "along_x_y_and_z_at_300_k_w_per_m_k": [1.07, 1.16, 1.09], "by_temperature_w_per_m_k": {"100 K": 0.452, "150 K": 0.695, "200 K": 0.874, "250 K": 1.01, "300 K": 1.11, "400 K": 1.24, "500 K": 1.32, "600 K": 1.37}}, "dielectric_response": {"method": "Perturbation theory in r²SCAN+rVV10 by our DFT code, on a shifted 2×2×2 mesh, with the ions' part from the harmonic modes at Γ. One soft mode can dominate that part in a cell.", "known_error": "These weren't themselves checked against measurements. In 356 oxide cells both constants were a median 2% above those of a method in VASP, whose static constant erred by about 25% against measured oxides. That one was 1.6 to 1.8 times too high for five of nine films with much La or Zr, and only 0.4 to 0.6 of the four highest measured constants, those of Nb₂O₅, SrTa₂O₆, LaLuO₃ and a bismuth borate.", "electronic_dielectric_constant": 3.35, "static_dielectric_constant": 8.22, "mean_born_charges_e": {"Ca": 2.47, "N": -2.27, "O": -1.92, "Si": 3.17}}, "run_times": ["r²SCAN+rVV10 relaxation, perturbation theory with a field and Allen–Feldman sums in our DFT code (98 atoms): 326 s on 16 vCPUs (AMD EPYC)."]}